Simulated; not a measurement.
{"formula": "Sr12Al14O33", "space_group": "I-4", "property": "band gap", "method": {"name": "HSE06, without phonons or spin–orbit coupling, but for the values that name the coupling", "program": "dft", "known_error": "In our tests on 150 semiconductors to which it gave 1 to 4 eV, HSE06 missed the measured gap by 0.3 eV on average, and was up to about 1 eV too narrow in ionic ones."}, "values": {"band_gap_eV": 2.84, "gap_type": "direct", "valence_top_at": "Γ", "conduction_bottom_at": "Γ", "least_direct_gap_eV": 2.84, "band_gap_with_spin_orbit_eV": 2.83}, "structure": {"cell": {"a": 12.345, "c": 12.265}, "sites": [["Sr", "4e", 0, 0, 0.3147], ["Sr", "4f", 0, 0.5, 0.5199], ["Sr", "8g", 0.1054, 0.2427, 0.1176], ["Sr", "8g", 0.1392, 0.7598, 0.6214], ["Al", "2a", 0, 0, 0], ["Al", "2c", 0, 0.5, 0.25], ["Al", "8g", 0.0127, 0.766, 0.8553], ["Al", "8g", 0.0187, 0.7299, 0.3889], ["Al", "8g", 0.1269, 0.2514, 0.6236], ["O", "2b", 0, 0, 0.5], ["O", "8g", 0.0366, 0.2044, 0.7231], ["O", "8g", 0.0415, 0.2977, 0.5182], ["O", "8g", 0.0412, 0.8902, 0.9193], ["O", "8g", 0.0513, 0.598, 0.34], ["O", "8g", 0.0701, 0.3182, 0.9314], ["O", "8g", 0.0631, 0.1957, 0.3035], ["O", "8g", 0.1439, 0.7114, 0.8285], ["O", "8g", 0.1511, 0.7805, 0.4169]], "relaxed_in": "r²SCAN", "starting_structure": "a calculated one from the Materials Project"}, "ground_state": {"method": "r²SCAN", "program": "dft", "energy_above_hull_meV_per_atom": 18, "band_gap_eV": 1.94, "magnetic_order": "none"}, "notes_on_the_results": {"notes": ["The gap with spin–orbit coupling is HSE06's, less the 0.01 eV that the coupling takes from the gap in r²SCAN on this structure."]}, "run_times": {"this_property": ["HSE06 single point with band energies (59 atoms, 16 k-points, bands at 2 k-points): 92 s on 32 vCPUs (AMD EPYC).", "r²SCAN+SOC single point with band energies (59 atoms, 16 k-points, with a search for the band edges over many further k-points): 6.1 min on 16 vCPUs (AMD EPYC).", "Together these used 2.4 vCPU-hours.", "Of these, the runs added for a study of the band edges with spin–orbit coupling (methods run: r²SCAN+SOC) used 97 vCPU-minutes.", "A calculation may also rest on runs that weren't added for it."]}}